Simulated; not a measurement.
{"formula": "MgBeTe2", "space_group": "Pmn2_1", "property": "Seebeck coefficient against doping and temperature", "of": {"carriers": "holes"}, "method": {"name": "Boltzmann equation at a constant relaxation time, on HSE06's bands with spin–orbit coupling, as our own script fitted them to its levels and r²SCAN's", "program": "The DFT code and BoltzTraP2 26.3.1", "known_error": "In our only tests with gaps over 1 eV in r²SCAN, on three oxides and TiCoSb, whose gaps reach 2.2 eV, it fell short of all 14 measured coefficients, typically by a third. Our checks add no k-points between the lines that a note describes, so a value can occasionally be off by several times what they show, above all where many bands cross near an edge, as in a supercell."}, "notes": ["Each mass is that of one parabolic band with as many holes and the same conductivity or Seebeck coefficient.", "The values without an axis are for grains of all orientations side by side.", "While one sign of carrier conducts, the coefficient depends on how the relaxation time changes with energy, and not on its length. The second set of values has scattering in proportion to the density of states, which in doped crystals missed measurements by more, nearly always falling short, and sometimes had the wrong sign.", "Doping only moves the Fermi level in the static crystal's bands, which is crude at 10²¹ per cm³. Phonon drag and polarons are left out, and whether the crystal can be so doped or so heated isn't calculated.", "The remaining notes are on the crystal's structure and ground state.", "The gap in r²SCAN+rVV10 is typically 20 to 30% too narrow, by our tests.", "With spin–orbit coupling a gap in r²SCAN+rVV10 is usually too narrow, so it needn't be nearer the real one than the gap without."], "values": {"net_doping_per_cm3": [1e+18, 1e+19, 1e+20, 1e+21], "seebeck_coefficient_microvolt_per_K": {"300 K": [413, 226, 95, 33], "600 K": [539, 344, 177, 65], "900 K": [616, 419, 236, 95]}, "seebeck_coefficient_with_scattering_by_density_of_states_microvolt_per_K": {"300 K": [341, 155, 33, 15], "600 K": [447, 253, 91, 26], "900 K": [517, 321, 143, 38]}, "seebeck_coefficient_by_axis_microvolt_per_K": {"a": {"300 K": [411, 222, 85, 31], "600 K": [528, 333, 165, 64], "900 K": [605, 408, 226, 96]}, "b": {"300 K": [424, 240, 117, 38], "600 K": [565, 371, 199, 71], "900 K": [639, 442, 254, 101]}, "c": {"300 K": [414, 229, 107, 33], "600 K": [551, 357, 189, 64], "900 K": [626, 430, 244, 90]}}, "conductivity_over_relaxation_time_1e18_per_ohm_m_s": {"300 K": [0.059, 0.56, 4.4, 31], "600 K": [0.046, 0.45, 4.0, 30], "900 K": [0.039, 0.39, 3.7, 28]}, "conductivity_over_relaxation_time_by_axis_1e18_per_ohm_m_s": {"a": {"300 K": [0.11, 1.1, 8.0, 48], "600 K": [0.084, 0.82, 7.0, 46], "900 K": [0.068, 0.67, 6.1, 44]}, "b": {"300 K": [0.021, 0.2, 1.8, 17], "600 K": [0.019, 0.19, 1.9, 16], "900 K": [0.018, 0.18, 1.8, 16]}, "c": {"300 K": [0.042, 0.4, 3.3, 27], "600 K": [0.035, 0.35, 3.2, 26], "900 K": [0.032, 0.31, 3.0, 25]}}, "fermi_level_below_the_valence_band_top_eV": {"300 K": [-0.06, 0.01, 0.11, 0.36], "600 K": [-0.19, -0.06, 0.08, 0.35], "900 K": [-0.34, -0.16, 0.03, 0.33]}, "conductivity_mass_in_electron_masses": {"300 K": [0.48, 0.5, 0.64, 0.92], "600 K": [0.61, 0.62, 0.7, 0.95], "900 K": [0.72, 0.72, 0.77, 0.99]}, "seebeck_mass_in_electron_masses": {"300 K": [0.53, 0.56, 0.73, 1.1], "600 K": [0.71, 0.72, 0.84, 1.1], "900 K": [0.86, 0.87, 0.93, 1.1]}, "highest_power_factor_over_relaxation_time_1e10_W_per_m_K2_s": {"300 K": 4.9, "600 K": 15, "900 K": 28}, "doping_at_that_power_factor_per_cm3": {"300 K": 3e+20, "600 K": 4e+20, "900 K": 5e+20}, "seebeck_coefficient_at_that_power_factor_microvolt_per_K": {"300 K": 63, "600 K": 109, "900 K": 132}, "with_a_coefficient_of_at_least_100_microvolt_per_K": {"highest_power_factor_over_relaxation_time_1e10_W_per_m_K2_s": {"300 K": 3.9}, "doping_at_that_power_factor_per_cm3": {"300 K": 9e+19}, "seebeck_coefficient_at_that_power_factor_microvolt_per_K": {"300 K": 100}}, "gap_of_these_bands_eV": 2.48}, "structure": {"cell": {"a": 4.21, "b": 8.663, "c": 6.021}, "sites": [["Mg", "2a", 0, 0.1397, 0], ["Be", "2a", 0, 0.6099, 0.0027], ["Te", "2a", 0, 0.3987, 0.2755], ["Te", "2a", 0, 0.8535, 0.2079]], "relaxed_in": "r²SCAN+rVV10", "starting_structure": "a calculated one from the Alexandria database"}, "ground_state": {"method": "r²SCAN+rVV10", "program": "dft", "energy_above_hull_meV_per_atom": 49, "magnetic_order": "none"}, "notes_on_the_results": {"notes": ["The bands are r²SCAN's, corrected by a fit to HSE06's own levels at 57 k-points. Near the edges the fit misses a point that is left out of it by about 2 meV, on average.", "The bands have a gap of 2.48 eV, against a gap of 2.19 eV in r²SCAN with spin–orbit coupling.", "Within 0.3 eV of their top, the valence bands have maxima at Γ (one valley) and at Γ (one valley, 0.15 eV lower).", "The sums count the calculated bands' states within 1.2 eV of the band edges, with BoltzTraP2's limit on the Fermi function's argument (fd._FD_XMAX) set to 60. For the second set, our script finds the mean squared velocity at each energy in bins of 0.005 meV, on up to eight randomly shifted k-meshes.", "BoltzTraP2 interpolated the bands from 511 k-points that symmetry leaves distinct, and misses further points near the edges by about 1 meV. The crystal's lattice planes lie up to 8.7 Å apart, so each k-point near a band edge was put on a line of 12 across the zone, at right angles to those planes. As a check, the sums were repeated with lines of half as many, and with a Fourier series that is smoother from one line to the next, each time with other random shifts. That changes the given tables of Seebeck coefficients and conductivities by 1% or less, with a coefficient's size taken as at least 86 μV/K and at most 500.", "The highest power factor is sought among the dopings of 10¹⁷ to 10²¹ per cm³ that give the coefficient the carriers' own sign, and leave the Fermi level within 0.5 eV of the gap. At 300 K its coefficient is under 100 μV/K in size, so the carriers' own conduction of heat would leave a poor thermoelectric."]}, "run_times": {"this_property": ["r²SCAN single point, 2 runs (8 atoms): 6 s (54 k-points) and 12 s (180 k-points) on 4 vCPUs (AMD EPYC).", "r²SCAN single point with band energies, 2 runs (8 atoms, 54 k-points): 7 s (bands at 4 k-points) and 20 s (bands at 70 k-points) on 4 vCPUs (AMD EPYC).", "r²SCAN+SOC single point with band energies, 5 runs (8 atoms, 54 k-points): from 8 s (bands at 9 k-points) to 27 s (bands at 86 k-points) on 16 vCPUs (AMD EPYC), summing to 82 s.", "Gaussian-process model of a hybrid's correction to the bands, 3 runs: 1 to 2 s each on 4 vCPUs (AMD EPYC), summing to 4 s.", "HSE06+SOC single point with band energies, 2 runs (8 atoms, 16 k-points, light settings): 2.6 min (bands at 28 k-points) and 2.7 min (bands at 20 k-points) on 16 vCPUs (AMD EPYC).", "r²SCAN+SOC single point with band energies, 3 runs (8 atoms, 54 k-points, bands at 109 k-points): 29 to 30 s each on 16 vCPUs (Intel Xeon), summing to 89 s.", "BoltzTraP2, band interpolation and Boltzmann transport, 3 runs (8 atoms, 16 bands): from 25 s to 43 s (both of those: 511 irreducible k-points) on 4 vCPUs (AMD EPYC), summing to 1.8 min.", "BoltzTraP2, band interpolation and search for valleys (8 atoms, 16 bands, 190 irreducible k-points): 11 s on 4 vCPUs (AMD EPYC).", "Together these used 2.4 vCPU-hours."]}}